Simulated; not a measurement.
{"formula": "La3Sc2Sn3", "space_group": "P6_3/mcm", "property": "plasma frequency and Fermi velocity", "method": {"name": "r²SCAN", "program": "The DFT code and BoltzTraP2 26.3.1", "known_error": "In our tests on 28 metals, its plasma frequencies missed the measured ones by 13% in the median and were mostly too high, most of all in the magnets Fe and FeSn, at 1.7 and 2.6 times the measured."}, "notes": ["BoltzTraP2 interpolated the bands from 264 irreducible k-points. The sums over the Fermi surface are at 300 K, without spin–orbit coupling. The plasma frequency is Drude's, unscreened. All electrons are taken to have one mean free path λ, which isn't calculated. Correlations that make electrons heavier are left out.", "These are the figures of the magnetic order that is given, and can change much with that order.", "The remaining notes are on the crystal's structure and ground state.", "r²SCAN can give a metal moments that are too large, or that the real one lacks, and can choose the wrong order."], "values": {"plasma_frequency_eV": 1.61, "rms_fermi_velocity_1e5_m_per_s": 2.32, "resistivity_times_mean_free_path_1e-16_ohm_m2": 49.3, "lowest_plasma_frequency_eV": 1.43, "highest_plasma_frequency_eV": 1.91, "resistivity_times_mean_free_path_along_best_axis_1e-16_ohm_m2": 38.3, "resistivity_times_mean_free_path_along_worst_axis_1e-16_ohm_m2": 57.5, "spin_polarisation_of_current_percent": 22}, "structure": {"cell": {"a": 9.216, "c": 6.504}, "sites": [["La", "6g", 0.2567, 0, 0.25], ["Sc", "4d", "1/3", "2/3", 0], ["Sn", "6g", 0.6039, 0, 0.25]], "relaxed_in": "r²SCAN", "starting_structure": "a calculated one from the Alexandria database"}, "ground_state": {"method": "r²SCAN", "program": "dft", "energy_above_hull_meV_per_atom": 73, "magnetic_order": "ferromagnetic"}, "notes_on_the_results": {"notes": ["The plasma frequency is 1.43 eV in the ab plane and 1.91 along c, with a root mean square of 1.61.", "The resistivity times λ is 57.5 × 10⁻¹⁶ Ω m² in the ab plane and 38.3 along c, with a harmonic mean of 49.3.", "The mean plasma frequency is 1.26 eV for the majority spin and 1.00 eV for the minority spin, which add in squares. In these sums the two spins have 0.42 and 0.13 states per eV and atom, with root-mean-square velocities of 2.07 and 3.00 × 10⁵ m/s. With one relaxation time, the current's spin polarisation is 22%, in favour of the majority spin."]}, "run_times": {"this_property": ["r²SCAN single point with band energies, 7 runs (16 atoms, 288 k-points, spin-polarised): from 28 s (bands at 20 k-points) to 2.2 min (bands at 320 k-points) on 16 vCPUs, summing to 10 min.", "BoltzTraP2, band interpolation and Boltzmann transport, 4 runs (16 atoms): from 3 s (19 bands, 20 irreducible k-points) to 5 s (20 bands, 264 irreducible k-points) on 4 vCPUs (AMD EPYC), summing to 15 s.", "Together these used 2.7 vCPU-hours."]}}